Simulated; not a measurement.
{"reaction": "W(NEtMe)6 → WH(NEtMe)5 + MeN=CHMe", "what": "β-Hydride elimination from NEtMe in hexakis(ethylmethylamido)tungsten, in the gas", "ligands": {"NEtMe": "ethylmethylamido"}, "about": "Each species is calculated as one uncharged molecule in vacuum, in its lowest form found, whatever its form in a real solid, liquid or vapour. Molecules are chosen to fill series, and some have never been made.", "series": ["β-Hydride elimination from X in WX6, in the gas"], "method": {"program": "The DFT code, in Gaussian basis sets, with all electrons and scalar relativity (X2C).", "structures": "Shapes, conformers and spins were searched with the learned potential OrbMol-v2. The lowest few of each spin were then relaxed in PBE0-D3(BJ), which also gave the harmonic vibrations. That used x2c-TZVPPall on C and H, and the energies' basis on other atoms.", "energies": "Single points on those structures, each with a search for lower electronic states, in x2c-TZVPPall (quadruple zeta from K on) with added diffuse functions, and with no counterpoise correction. Open shells are unrestricted, and so is a singlet where that lowers it. Each species has the spin that is lowest in ωB97M-V, which is the main method. ωB97M(2) is a double hybrid.", "thermal_terms": "An ideal gas at 1 bar, of rigid rotors with PBE0-D3(BJ)'s unscaled harmonic vibrations. The entropy of modes under about 100 cm⁻¹ is damped by Grimme's formula. Only one conformer counts, so entropies and free energies of floppy molecules are rough. All the methods share these terms, and the spin–orbit shift.", "charges_and_bond_orders": "Intrinsic charges and spin populations come from the DFT code's own form of intrinsic atomic orbitals, and bond orders are Wiberg–Mayer indices in similar orbitals.", "spin_orbit_coupling": "Its shift is that of self-consistent two-component PBE0, in a triple-zeta basis with spin–orbit core potentials on heavy atoms. A light degenerate radical has its first-order lowering instead, and a free F, Cl or Br atom has its hydride's shift plus that lowering (an atom's from the DFT code's built-in PBE atom)."}, "check_against_measurements": "This kind of step is unchecked, as the check had no such case. On 16 measured enthalpies of reductive elimination (of H2, CH4, SiH4 or a halogen, mostly from groups 13 and 14), ωB97M-V is off by a mean of 11 kJ/mol (3.7%), and passes the marks that were set beforehand.", "check_of_the_search": "Of 139 random reactions that were searched again, with 2.5 times the effort and other random starts, 0 of 263 species and 2 of 32 saddles came out over 4 kJ/mol lower. The largest fall in a barrier was 41 kJ/mol (13%). The reaction enthalpies moved by a mean of 0.1 kJ/mol (0.04%). That leaves out 1 whose repeat hadn't ended.", "products_less_reactants": {"enthalpy_at_298_K_kJ_per_mol": {"ωB97M-V": 108.2, "PBE0-D3(BJ)": 120.8, "r²SCAN-D4": 118.6, "ωB97M(2)": 128.8}, "agreement": "The 4 values agree on its sign. They span 21 kJ/mol, or 19% of ωB97M-V's.", "its_parts_kJ_per_mol": {"ωB97M-V electronic energy": 129.8, "spin–orbit shift": -0.4, "PBE0-D3(BJ) zero-point energy": -25.7, "heating to 298 K": 4.4}, "PBE0-D3(BJ)_entropy_at_298_K_J_per_mol_K": 224, "ωB97M-V_Gibbs_energy_at_1_bar_kJ_per_mol": {"298 K": 41, "500 K": -3, "700 K": -47}, "D3(BJ)_dispersion's_part_of_PBE0's_value_kJ_per_mol": 47.0}, "barrier": {"path": "One step, in the reactant's spin, in which a hydrogen moves from the ligand's β carbon to the centre, through a four-membered ring. No other mechanism was searched, and one may be faster.", "search": "It's the lowest found in 48 tries with the learned potential OrbMol-v2, refined in PBE0-D3(BJ). It was followed downhill to both sides in PBE0-D3(BJ) too.", "check_against_measurements": "This reaction counts as unchecked, as the check had too few cases like it. A check on 9 measured activation energies (of β-hydride elimination from alkyls of B, Al and Ga, and of the decay of SiH4, Si2H6 and GeH4) missed its marks, as only 5 gave a saddle in PBE0. With ωB97M-V added for such saddles, 9 of the same cases give one, and ωB97M-V is off by a mean of 10 kJ/mol (6.3%), and most on Si2H6, whose saddle lies under its products. Its changes between like molecules are 83% off, and too few are clear for a verdict.", "from_the_separate_reactants_to_the_saddle_without_tunnelling": {"enthalpy_at_298_K_kJ_per_mol": {"ωB97M-V": 258.4, "PBE0-D3(BJ)": 241.4, "r²SCAN-D4": 224.9, "ωB97M(2)": 253.4}, "agreement": "The 4 values agree on its sign. They span 34 kJ/mol, or 13% of ωB97M-V's.", "its_parts_kJ_per_mol": {"ωB97M-V electronic energy": 273.4, "spin–orbit shift": -0.8, "PBE0-D3(BJ) zero-point energy": -12.7, "heating to 298 K": -1.5}, "PBE0-D3(BJ)_entropy_at_298_K_J_per_mol_K": -11, "ωB97M-V_Gibbs_energy_at_1_bar_kJ_per_mol": {"298 K": 262, "500 K": 263, "700 K": 265}, "D3(BJ)_dispersion's_part_of_PBE0's_value_kJ_per_mol": -1.8}, "saddle_in_PBE0-D3(BJ)": {"imaginary_wavenumber_cm⁻¹": 184, "breaking": [{"bond": "C–H", "length_Å": 1.316, "order": 0.54}, {"bond": "W–N", "length_Å": 3.124, "order": 0.29}], "forming": [{"bond": "W–H", "length_Å": 1.878, "order": 0.3}], "moving_hydrogen's_intrinsic_charge_e": -0.04, "centre's_intrinsic_charge_e": 1.51, "atoms_Å": "W 0.000 0.000 0.000; C 1.985 -3.057 -1.848; C 1.297 -1.739 -2.172; N 1.442 -0.709 -1.150; C 2.763 -0.123 -1.239; H 1.523 -3.540 -0.988; H 3.049 -2.933 -1.637; H 1.897 -3.731 -2.703; H 0.243 -1.924 -2.339; H 1.708 -1.357 -3.119; H 2.913 0.627 -0.473; H 3.538 -0.890 -1.116; H 2.927 0.339 -2.222; C -0.344 -1.694 3.773; C -0.649 -1.949 2.306; N 0.335 -1.444 1.355; C 1.556 -2.205 1.480; H -1.100 -2.191 4.385; H -0.401 -0.628 3.984; H 0.630 -2.081 4.075; H -0.739 -3.035 2.151; H -1.613 -1.497 2.090; H 2.261 -1.934 0.702; H 2.040 -2.045 2.450; H 1.351 -3.283 1.407; C 3.232 0.654 2.358; C 1.752 1.018 2.352; N 1.195 1.262 1.023; C 1.673 2.553 0.566; H 3.865 1.457 1.978; H 3.548 0.453 3.384; H 3.425 -0.239 1.766; H 1.617 1.918 2.963; H 1.181 0.228 2.826; H 2.755 2.643 0.708; H 1.465 2.701 -0.487; H 1.214 3.371 1.137; C -3.535 0.242 0.997; C -2.348 1.120 1.321; N -1.710 0.861 2.468; C -1.141 2.034 3.065; H -4.306 0.448 1.741; H -3.944 0.449 0.009; H -3.280 -0.815 1.058; H -2.568 2.182 1.101; H -1.581 0.980 0.261; H -1.925 2.747 3.365; H -0.461 2.581 2.395; H -0.579 1.776 3.965; C -2.271 2.862 -1.838; C -0.887 2.744 -1.215; N -0.211 1.467 -1.425; C 0.418 1.509 -2.725; H -2.620 3.896 -1.777; H -2.270 2.572 -2.890; H -2.997 2.239 -1.314; H -0.256 3.542 -1.630; H -0.960 2.953 -0.148; H -0.292 1.832 -3.497; H 1.252 2.228 -2.753; H 0.798 0.538 -3.019; C -2.067 -1.116 -3.252; C -2.389 -0.774 -1.803; N -1.388 -1.205 -0.834; C -1.546 -2.624 -0.602; H -1.170 -0.597 -3.586; H -2.895 -0.802 -3.891; H -1.924 -2.187 -3.408; H -3.354 -1.226 -1.540; H -2.506 0.301 -1.728; H -0.711 -3.022 -0.035; H -2.475 -2.840 -0.056; H -1.603 -3.175 -1.548"}}, "rates": {"method": "Transition-state theory for this one path, with no tunnelling or recrossing. It's capped where the step or its reverse would outrun the collisions of hard spheres 5 Å across. It's the forward rate alone, in the high-pressure limit, so a small molecule at a reactor's pressure can be far slower, and a surface far faster. The rates aren't checked against measurements, and an error of 10 kJ/mol changes one 8-fold at 300 °C. The methods share their entropies, whose error can be tenfold too, and isn't in the spread.", "200 °C": {"log10_of_the_rate_per_s": {"ωB97M-V": -16.1, "PBE0-D3(BJ)": -14.2, "r²SCAN-D4": -12.4, "ωB97M(2)": -15.5}, "spread_across_methods_in_powers_of_ten": 3.7, "in_ωB97M-V": {"set_by": "the saddle", "ΔH_kJ_per_mol": 258, "log10_of_the_prefactor_of_exp(−ΔH/RT)_per_s": 12.4}}, "300 °C": {"log10_of_the_rate_per_s": {"ωB97M-V": -11.0, "PBE0-D3(BJ)": -9.4, "r²SCAN-D4": -7.9, "ωB97M(2)": -10.5}, "spread_across_methods_in_powers_of_ten": 3.1, "in_ωB97M-V": {"set_by": "the saddle", "ΔH_kJ_per_mol": 257, "log10_of_the_prefactor_of_exp(−ΔH/RT)_per_s": 12.5}}, "400 °C": {"log10_of_the_rate_per_s": {"ωB97M-V": -7.4, "PBE0-D3(BJ)": -6.1, "r²SCAN-D4": -4.8, "ωB97M(2)": -7.0}, "spread_across_methods_in_powers_of_ten": 2.6, "in_ωB97M-V": {"set_by": "the saddle", "ΔH_kJ_per_mol": 257, "log10_of_the_prefactor_of_exp(−ΔH/RT)_per_s": 12.6}}}, "species": [{"species": "W(NEtMe)6", "name": "hexakis(ethylmethylamido)tungsten", "formula": "C18H48N6W", "spin": "singlet", "starts_relaxed": {"by the learned potential": 64, "by DFT, until clearly higher": 2}, "in_PBE0-D3(BJ)": {"bonds_to_the_centre": [{"ligand": "NEtMe", "count": 6, "distances_Å": {"W–N": 2.03}, "bond_order": 0.86, "relaxed_force_constant_N_per_m": 271, "ligand's_intrinsic_charge_e": -0.27}], "angles_degrees": {"N–W–N": [88, 89, 90, 91, 92, 177, 178, 179]}, "centre's_charge_e": {"intrinsic": 1.62, "Bader": 2.74}, "dipole_moment_D": 0.16, "highest_filled_level_eV": -5.52, "orbital_gap_eV": 4.37, "zero_point_energy_kJ_per_mol": 1756.0, "entropy_at_298_K_J_per_mol_K": 853, "strongest_harmonic_infrared_bands_[cm⁻¹,km/mol]": [[896, 326], [1023, 640], [2965, 250], [2978, 848], [3053, 257]], "atoms_Å": "W 0.000 0.000 0.000; C 1.818 -2.919 -2.232; C 1.319 -1.491 -2.407; N 1.477 -0.636 -1.238; C 2.854 -0.190 -1.192; H 1.232 -3.448 -1.481; H 2.867 -2.957 -1.933; H 1.726 -3.460 -3.177; H 0.270 -1.519 -2.689; H 1.863 -1.040 -3.251; H 3.042 0.402 -0.305; H 3.556 -1.034 -1.193; H 3.097 0.418 -2.077; C -1.078 -3.107 2.638; C -0.355 -1.769 2.545; N 0.354 -1.519 1.298; C 1.461 -2.447 1.204; H -1.555 -3.193 3.617; H -0.399 -3.954 2.531; H -1.855 -3.197 1.879; H -1.073 -0.970 2.696; H 0.364 -1.725 3.378; H 2.136 -2.163 0.405; H 2.022 -2.479 2.148; H 1.125 -3.474 1.006; C 3.334 0.363 2.352; C 1.879 0.814 2.356; N 1.325 1.127 1.045; C 1.791 2.442 0.656; H 3.997 1.106 1.906; H 3.672 0.197 3.377; H 3.452 -0.570 1.802; H 1.798 1.708 2.992; H 1.274 0.046 2.828; H 2.867 2.555 0.832; H 1.604 2.633 -0.395; H 1.295 3.230 1.241; C -3.646 -0.265 2.107; C -2.927 0.448 0.969; N -1.506 0.687 1.176; C -1.343 1.594 2.294; H -3.594 0.292 3.043; H -4.702 -0.381 1.853; H -3.233 -1.259 2.280; H -3.425 1.417 0.811; H -3.050 -0.129 0.058; H -2.092 2.398 2.258; H -0.356 2.043 2.288; H -1.473 1.093 3.262; C -2.386 2.903 -1.643; C -1.057 2.780 -0.909; N -0.290 1.586 -1.233; C 0.355 1.787 -2.512; H -2.881 3.836 -1.363; H -2.260 2.912 -2.727; H -3.049 2.077 -1.387; H -0.447 3.665 -1.142; H -1.244 2.807 0.161; H -0.359 2.122 -3.275; H 1.129 2.568 -2.454; H 0.820 0.876 -2.869; C -2.960 -2.950 -0.614; C -1.522 -2.547 -0.910; N -1.298 -1.120 -1.080; C -2.048 -0.661 -2.231; H -3.337 -2.453 0.280; H -3.010 -4.028 -0.446; H -3.635 -2.717 -1.439; H -1.207 -3.066 -1.829; H -0.877 -2.900 -0.110; H -1.732 0.334 -2.521; H -1.913 -1.342 -3.083; H -3.127 -0.621 -2.035"}}, {"species": "WH(NEtMe)5", "name": "pentakis(ethylmethylamido)hydridotungsten", "formula": "C15H41N5W", "spin": "singlet", "starts_relaxed": {"by the learned potential": 76, "by DFT, until clearly higher": 2}, "in_PBE0-D3(BJ)": {"bonds_to_the_centre": [{"ligand": "H", "count": 1, "distances_Å": {"W–H": 1.772}, "bond_order": 0.61, "relaxed_force_constant_N_per_m": 176, "ligand's_intrinsic_charge_e": -0.37}, {"ligand": "NEtMe", "count": 1, "distances_Å": {"W–N": 2.048}, "bond_order": 0.81, "relaxed_force_constant_N_per_m": 259, "ligand's_intrinsic_charge_e": -0.31}, {"ligand": "NEtMe", "count": 2, "distances_Å": {"W–N": 1.98}, "bond_order": 0.96, "relaxed_force_constant_N_per_m": 310, "ligand's_intrinsic_charge_e": -0.2}, {"ligand": "NEtMe", "count": 2, "distances_Å": {"W–N": 2.011}, "bond_order": 0.9, "relaxed_force_constant_N_per_m": 275, "ligand's_intrinsic_charge_e": -0.24}], "angles_degrees": {"H–W–N": [78, 88, 89, 179], "N–W–N": [89, 90, 92, 101, 102, 156, 178]}, "centre's_charge_e": {"intrinsic": 1.54, "Bader": 2.65}, "dipole_moment_D": 1.28, "highest_filled_level_eV": -5.15, "orbital_gap_eV": 3.98, "zero_point_energy_kJ_per_mol": 1477.4, "entropy_at_298_K_J_per_mol_K": 782, "strongest_harmonic_infrared_bands_[cm⁻¹,km/mol]": [[1024, 440], [1775, 300], [2978, 246], [2987, 164], [2997, 364]], "atoms_Å": "W 0.000 0.000 0.000; H -1.678 0.543 -0.167; C 4.043 0.258 1.196; C 2.758 -0.546 1.349; N 1.940 -0.640 0.150; C 2.695 -1.284 -0.903; H 4.516 0.386 2.172; H 4.766 -0.232 0.543; H 3.835 1.249 0.789; H 2.153 -0.103 2.139; H 3.021 -1.563 1.680; H 2.054 -1.484 -1.758; H 3.526 -0.658 -1.250; H 3.130 -2.231 -0.556; C -3.343 -1.118 1.783; C -2.356 -1.789 0.842; N -0.981 -1.376 1.032; C -0.331 -2.112 2.094; H -4.352 -1.499 1.610; H -3.344 -0.042 1.610; H -3.095 -1.302 2.831; H -2.415 -2.879 0.971; H -2.641 -1.566 -0.186; H 0.601 -1.638 2.395; H -0.966 -2.190 2.986; H -0.098 -3.136 1.768; C -1.695 2.791 -2.211; C -0.655 2.788 -1.103; N 0.209 1.626 -1.106; C 1.309 1.762 -2.034; H -1.235 2.741 -3.201; H -2.360 1.935 -2.094; H -2.293 3.704 -2.170; H -0.030 3.688 -1.186; H -1.163 2.833 -0.140; H 0.981 2.166 -3.000; H 2.072 2.446 -1.635; H 1.788 0.803 -2.225; C -2.212 -0.918 -3.172; C -0.727 -0.660 -2.956; N -0.249 -1.102 -1.664; C -0.216 -2.547 -1.582; H -2.792 -0.425 -2.389; H -2.448 -1.983 -3.155; H -2.530 -0.522 -4.139; H -0.156 -1.165 -3.750; H -0.543 0.407 -3.048; H 0.402 -2.876 -0.748; H 0.200 -2.975 -2.503; H -1.214 -2.979 -1.443; C -1.733 2.145 2.880; C -0.651 1.073 2.852; N 0.172 1.117 1.661; C 1.060 2.259 1.698; H -2.364 2.021 3.762; H -2.361 2.061 1.991; H -1.315 3.152 2.911; H -1.129 0.099 2.907; H -0.014 1.181 3.742; H 1.747 2.244 0.856; H 0.515 3.210 1.668; H 1.652 2.256 2.623"}}, {"species": "MeN=CHMe", "name": "N-methylethanimine", "formula": "C3H7N", "smiles": "CC=NC", "spin": "singlet"}], "run_times": ["search over shapes, conformers and spins, with the learned potential OrbMol-v2, 3 runs (11 to 73 atoms): 27 to 2,806 s each on 4 vCPUs (AMD EPYC).", "PBE0-D3(BJ) relaxations and vibrations, in the DFT code (73 atoms): 134 s on one H200.", "single points in four functionals, with PBE0's charges and bond orders, in the DFT code, 2 runs (73 atoms): 75 to 80 s each on one H200.", "PBE0-D3(BJ) relaxations and vibrations, in the DFT code (62 atoms): 1,639 s on 32 vCPUs (AMD EPYC).", "single points in four functionals, with PBE0's charges and bond orders, in the DFT code (62 atoms): 644 s on 32 vCPUs (AMD EPYC).", "PBE0-D3(BJ) relaxations and vibrations, in the DFT code (11 atoms): 15 s on 4 vCPUs (AMD EPYC).", "single points in four functionals, with PBE0's charges and bond orders, in the DFT code (11 atoms): 34 s on 4 vCPUs (AMD EPYC).", "PBE0 single points without and with spin–orbit coupling, in the DFT code, 3 runs (62 to 73 atoms): 60 to 112 s each on 32 vCPUs (AMD EPYC).", "PBE0 single points without and with spin–orbit coupling, in the DFT code (11 atoms): 4 s on 4 vCPUs (AMD EPYC).", "search for the saddle point, with the learned potential OrbMol-v2 (73 atoms): 8,504 s on 4 vCPUs (AMD EPYC).", "PBE0-D3(BJ) saddle search and vibrations, in the DFT code (73 atoms): 287 s on one H200."]}